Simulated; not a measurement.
{"title": "Si₂H₆(g) → SiH₃* + SiH₃*, at the two atoms of one dimer (bare Si and bare Si) on otherwise Cl-covered Si(001)-2×1", "sort": "dissociative adsorption", "process": "epitaxy on Si from the vapour, or its doping, pretreatment or contamination", "equation": "Si₂H₆(g) → SiH₃* + SiH₃*", "surface": "Cl-covered Si(001)-2×1: rows of dimers, eight to a cell. Each dangling bond bears Cl, except at the reacting site. The site is the two atoms of one dimer (Si and Si), which are bare. What it costs to uncover a site isn't counted. In the equation, * marks a group on the surface.", "molecules": ["disilane"], "series": [{"series": "dissociative adsorption, as the cover of the other sites changes (reaction: Si₂H₆(g) → SiH₃* + SiH₃*; crystal: Si; face: (001)-2×1; at the two atoms of one dimer (bare Si and bare Si))", "what_changes": "the cover of the other sites", "here": "Cl"}, {"series": "dissociative adsorption, as the reaction changes (crystal: Si; face: (001)-2×1; cover of the other sites: Cl; at the two atoms of one dimer (bare Si and bare Si))", "what_changes": "the reaction", "here": "Si₂H₆(g) → SiH₃* + SiH₃*"}, {"series": "dissociative adsorption, as the crystal changes (reaction: Si₂H₆(g) → SiH₃* + SiH₃*; face: (001)-2×1; cover of the other sites: Cl; site: the two atoms of one dimer)", "what_changes": "the crystal", "here": "Si, at the two atoms of one dimer (bare Si and bare Si)"}], "method": {"slab": "The slab has 7 atomic layers, and was built at the bulk's r²SCAN+rVV10 lattice constants. Its lowest two layers are held, as is the underside's ending of H. The top's reconstruction and cover were chosen, and weren't tested against others. For this record DFT relaxed all but the 64 held atoms of the slab's 158 (Si₁₁₂H₃₂Cl₁₄), in a periodic cell of 15.37 by 15.37 Å at 90° (2.36 nm²) that is 27.5 Å high.", "dft": "Plane-wave PAW DFT in our DFT code, with a cutoff of 510 eV (around which the plane waves fade out), the single k-point (0.25, 0.25), Gaussian smearing of 0.02 eV and a dipole correction. Each gas is one molecule in a box, at the same cutoff. Structures were converged on r²SCAN+rVV10's own forces, to 0.03 eV/Å unless a doubt says otherwise, by our optimiser, in which a learned potential only chooses the next point. Each energy is then a single point with a search for lower electronic states, magnetic ones included. The values in HSE06-D3(BJ), rev-vdW-DF2 and RPBE are such single points on r²SCAN+rVV10's structures, and not those methods' own minima or saddles. RPBE has no dispersion term, so can put a state that dispersion binds, as it does a large adsorbed molecule, far too high.", "search": "Paths were searched with the potential PET-MAD (PET-MAD-S 1.6, learned from r²SCAN without spin), with D3(BJ) added. From 2 choices of reacting atoms it relaxed 109 poses with the bonds half made, tried to climb from 19 of them to saddles, and drove the bonds from 10 other starts, and found 7 paths, repeats included. 5 of the lowest paths were then tried in DFT. The record gives one that runs downhill from the gas if there is one, and otherwise the lowest, preferring those without side reactions. Each saddle has a negative curvature in DFT, and was followed down on both sides. A lower path, or another reaction altogether, may exist. Any barrier between the gas and the path's start wasn't searched for in DFT.", "clusters": "A value “on a cluster” is the slab's in HSE06-D3(BJ), plus the named method's less HSE06-D3(BJ)'s on H18Si11, which is cut from each structure around the reacting atoms, with H on its 12 cut bonds. A gas is its own cluster. Those runs are our DFT code's, all-electron and scalar-relativistic, with the functionals in x2c-TZVPPall with added diffuse functions, and with no counterpoise correction. CCSD(T) is on restricted Hartree–Fock orbitals, with a frozen core and frozen natural orbitals, in x2c-TZVPPall, and MP2 adds the step to x2c-QZVPPall with diffuse functions, without extrapolating. Whatever the cluster leaves out, such as most of a molecule's binding by dispersion, stays the hybrid's. As a test of the cut, the change from r²SCAN+rVV10 to HSE06-D3(BJ) in the barrier differs by 0.03 eV between cluster and slab, or 6% of that value.", "zero_point_terms": "They are harmonic, from the vibrations of 14 atoms at and around the reacting bonds, with all the others held. Each is for r²SCAN+rVV10's own states, and needn't suit a method whose value is between others.", "warnings": "The optimiser's points go through the program's interface for dynamics, which can warn of a trajectory's energy whenever the search jumps to an unrelated structure. A real change of electronic state at a given structure shows against its single point, and is then listed as a doubt."}, "known_errors": ["This sort of step missed our check against measurements. Against 3 measured activation energies of hydrides' and HCl's sticking on Si(001) and Ge(001), with zero-point terms added and the lowest of our mechanisms for each, r²SCAN+rVV10 was off by 0.33 eV on average (98% of their mean size), and too low in each. On the same structures the error was 0.26 eV (77%) in HSE06-D3(BJ), 0.21 eV (62%) in rev-vdW-DF2, 0.19 eV (57%) in RPBE. An apparent activation energy of sticking is only a rough measure of the saddle's energy from the gas.", "In 94 random steps of this kind, a second search with two to four times the tries found a path more than 0.1 eV lower, or one with no barrier, in 6, where barriers averaged 1.0 eV. Six slower ones hadn't ended, and neither search can find a mechanism that wasn't among its routes.", "On our structures, mostly of non-metals, VASP's single points repeated 133 of r²SCAN+rVV10's barriers to 0.008 eV on average (1% of their mean size), and 159 reaction energies to 0.012 eV (1%). A finer k-mesh moved such values by under 0.01 eV on average (under 1%), and by 0.17 eV at most.", "Energies are electronic ones, extrapolated to no smearing, with no zero-point, thermal or entropy terms and no spin–orbit coupling. They hold for this slab and coverage, and the slab's size wasn't varied for this case."], "reacting_bonds": {"site_and_mechanism": "SiH₃ goes to a surface Si atom and SiH₃ to the other", "bonds_to_form": ["Si159–Si12", "Si160–Si11"], "bonds_to_break": ["Si159–Si160"]}, "outcome": "One saddle was found on the path.", "values": [{"quantity": "barrier", "definition": "The energy of the saddle less that of the path's start.", "eV": {"r²SCAN+rVV10": 0.47, "CCSD(T) on a cluster": 0.49, "HSE06-D3(BJ)": 0.4, "rev-vdW-DF2": 0.47, "RPBE": 0.82, "ωB97M-V on a cluster": 0.45}, "agreement": "The slab's 3 methods with dispersion span 0.07 eV, or 15% of r²SCAN+rVV10's value.", "zero_point_term_to_add_eV": {"r²SCAN+rVV10": 0.03}}, {"quantity": "saddle's energy from the gas", "definition": "The energy of the saddle less that of the reactants apart. It's negative where the saddle lies below the gas's level.", "eV": {"r²SCAN+rVV10": -0.19, "CCSD(T) on a cluster": -0.18, "HSE06-D3(BJ)": -0.44, "rev-vdW-DF2": -0.21, "RPBE": 0.86, "ωB97M-V on a cluster": -0.31}, "agreement": "The slab's 3 methods with dispersion agree on the sign, and span 0.25 eV, or 132% of r²SCAN+rVV10's value. RPBE, without dispersion, has the opposite sign to r²SCAN+rVV10.", "zero_point_term_to_add_eV": {"r²SCAN+rVV10": 0.04}}, {"quantity": "reverse barrier", "definition": "The energy of the saddle less that of the path's end.", "eV": {"r²SCAN+rVV10": 2.49, "CCSD(T) on a cluster": 2.59, "HSE06-D3(BJ)": 2.44, "rev-vdW-DF2": 2.26, "RPBE": 2.4, "ωB97M-V on a cluster": 2.48}, "agreement": "The slab's 3 methods with dispersion span 0.23 eV, or 9% of r²SCAN+rVV10's value.", "zero_point_term_to_add_eV": {"r²SCAN+rVV10": -0.04}}, {"quantity": "largest rise", "definition": "Each method's own largest rise from one state to a later one, between the reactants and the products, among the states that it calculated. In r²SCAN+rVV10 it's from the path's start to the saddle.", "eV": {"r²SCAN+rVV10": 0.47, "CCSD(T) on a cluster": 0.49, "HSE06-D3(BJ)": 0.4, "rev-vdW-DF2": 0.47, "RPBE": 0.86, "ωB97M-V on a cluster": 0.45}, "agreement": "The slab's 3 methods with dispersion span 0.07 eV, or 15% of r²SCAN+rVV10's value.", "zero_point_term_to_add_eV": {"r²SCAN+rVV10": 0.03}}, {"quantity": "adsorption energy", "definition": "The energy of the path's start less that of the reactants apart. It's negative where the gas binds, before it reacts. Only places near the reacting sites were searched.", "eV": {"r²SCAN+rVV10": -0.66, "CCSD(T) on a cluster": -0.67, "HSE06-D3(BJ)": -0.84, "rev-vdW-DF2": -0.67, "RPBE": 0.03, "ωB97M-V on a cluster": -0.76}, "agreement": "The slab's 3 methods with dispersion agree on the sign, and span 0.18 eV, or 27% of r²SCAN+rVV10's value.", "zero_point_term_to_add_eV": {"r²SCAN+rVV10": 0.02}}, {"quantity": "reaction energy", "definition": "The energy of the path's end less that of the reactants apart. It's negative where the step releases energy. The product is the minimum in which this path ends, and may not be the lowest.", "eV": {"r²SCAN+rVV10": -2.68, "CCSD(T) on a cluster": -2.77, "HSE06-D3(BJ)": -2.88, "rev-vdW-DF2": -2.47, "RPBE": -1.54, "ωB97M-V on a cluster": -2.79}, "agreement": "The slab's 3 methods with dispersion agree on the sign, and span 0.41 eV, or 15% of r²SCAN+rVV10's value. RPBE, without dispersion, has the same sign as r²SCAN+rVV10.", "zero_point_term_to_add_eV": {"r²SCAN+rVV10": 0.08}}], "rate_constants": {"about": "log₁₀ of rates in s⁻¹ over one saddle at one site, by harmonic transition-state theory. Each takes its method's energies, and r²SCAN+rVV10's quantum vibrations of the atoms that the zero-point terms cover, with those under 50 cm⁻¹ raised to that. The spread is that of the methods with dispersion. It isn't the whole error, since tunnelling, other paths, anharmonic motion and the other atoms' entropy are left out. None is given where a barrier is too low for the theory, or from a molecule that the method binds by under 3kT. They haven't been checked against measurements, and aren't rates of growth or etching.", "tables": [{"of": "From the gas over the saddle. It's for a free site and an ideal gas at 1 Torr, and holds while adsorbed molecules mostly desorb again. None is given where they would mostly fill the site.", "rates": [{"celsius": 400, "log10_per_second": {"r²SCAN+rVV10": 2.2, "CCSD(T) on a cluster": 2.2, "HSE06-D3(BJ)": 4.1, "rev-vdW-DF2": 2.4, "RPBE": -5.6, "ωB97M-V on a cluster": 3.1}, "spread_in_decades": 1.9}, {"celsius": 600, "log10_per_second": {"r²SCAN+rVV10": 2.1, "CCSD(T) on a cluster": 2.1, "HSE06-D3(BJ)": 3.6, "rev-vdW-DF2": 2.2, "RPBE": -3.9, "ωB97M-V on a cluster": 2.8}, "spread_in_decades": 1.5}, {"celsius": 800, "log10_per_second": {"r²SCAN+rVV10": 2.1, "CCSD(T) on a cluster": 2.1, "HSE06-D3(BJ)": 3.3, "rev-vdW-DF2": 2.2, "RPBE": -2.8, "ωB97M-V on a cluster": 2.7}, "spread_in_decades": 1.2}, {"celsius": 1000, "log10_per_second": {"r²SCAN+rVV10": 2.1, "CCSD(T) on a cluster": 2.1, "HSE06-D3(BJ)": 3.1, "rev-vdW-DF2": 2.2, "RPBE": -2.0, "ωB97M-V on a cluster": 2.6}, "spread_in_decades": 1.0}]}, {"of": "From the path's start over the saddle. The molecule can desorb instead, so this doesn't rank gases by how readily they react.", "rates": [{"celsius": 400, "log10_per_second": {"r²SCAN+rVV10": 8.4, "CCSD(T) on a cluster": 8.3, "HSE06-D3(BJ)": 9.0, "rev-vdW-DF2": 8.5, "RPBE": null, "ωB97M-V on a cluster": 8.6}, "spread_in_decades": 0.7}, {"celsius": 600, "log10_per_second": {"r²SCAN+rVV10": 9.2, "CCSD(T) on a cluster": 9.1, "HSE06-D3(BJ)": 9.7, "rev-vdW-DF2": 9.3, "RPBE": null, "ωB97M-V on a cluster": 9.4}, "spread_in_decades": 0.6}, {"celsius": 800, "log10_per_second": {"r²SCAN+rVV10": 9.8, "CCSD(T) on a cluster": 9.7, "HSE06-D3(BJ)": 10.1, "rev-vdW-DF2": 9.8, "RPBE": null, "ωB97M-V on a cluster": 9.9}, "spread_in_decades": 0.4}, {"celsius": 1000, "log10_per_second": {"r²SCAN+rVV10": 10.1, "CCSD(T) on a cluster": 10.1, "HSE06-D3(BJ)": 10.4, "rev-vdW-DF2": 10.2, "RPBE": null, "ωB97M-V on a cluster": 10.2}, "spread_in_decades": 0.3}]}, {"of": "Backwards from the path's end over the saddle.", "rates": [{"celsius": 400, "log10_per_second": {"r²SCAN+rVV10": -5.5, "CCSD(T) on a cluster": -6.3, "HSE06-D3(BJ)": -5.1, "rev-vdW-DF2": -3.8, "RPBE": -4.8, "ωB97M-V on a cluster": -5.4}, "spread_in_decades": 2.5}, {"celsius": 600, "log10_per_second": {"r²SCAN+rVV10": -1.2, "CCSD(T) on a cluster": -1.8, "HSE06-D3(BJ)": -0.9, "rev-vdW-DF2": 0.1, "RPBE": -0.7, "ωB97M-V on a cluster": -1.2}, "spread_in_decades": 1.9}, {"celsius": 800, "log10_per_second": {"r²SCAN+rVV10": 1.4, "CCSD(T) on a cluster": 0.9, "HSE06-D3(BJ)": 1.7, "rev-vdW-DF2": 2.5, "RPBE": 1.8, "ωB97M-V on a cluster": 1.5}, "spread_in_decades": 1.6}, {"celsius": 1000, "log10_per_second": {"r²SCAN+rVV10": 3.3, "CCSD(T) on a cluster": 2.8, "HSE06-D3(BJ)": 3.5, "rev-vdW-DF2": 4.2, "RPBE": 3.6, "ωB97M-V on a cluster": 3.3}, "spread_in_decades": 1.4}]}]}, "notes": ["HSE06-D3(BJ)'s values, and those on a cluster that build on them, are less sure, since the program warned of the surface before the step and the saddle (dispersion reference change)."], "states": {"about": "All of these are r²SCAN+rVV10's, unless a key names another method. An atom's number is its place in the cell, and a bonded neighbour is any atom within about 1.3 times the sum of the covalent radii, which at a saddle can be a mere contact. Energies count from the surface before the step, with any arriving gas far away. An imaginary wavenumber is from DFT's curvature along a direction that the optimiser's model gave, so its size is a lower limit. Stiff vibrations are the harmonic ones above 1300 cm⁻¹, of the atoms around the reacting bonds alone. Bader's charges are left out where their basins were doubtful, and on a slab with covalent bonds between like atoms, where their signs can mislead. Löwdin's are on another scale, and are too positive by the electrons that their orbitals miss, as their mean shows. A slab's gap and edges are those of the whole thin slab at its k-points, surface states and underside included, so they aren't the material's own. Those points omit Γ, so they can overstate even the slab's gap, and serve only to compare states. Where a molecule has no bound empty level, its LUMO is a state of its box. The dipole is the whole cell's, and is positive where its positive end is on top.", "in_order": [{"state": "the surface before the step", "is": "a minimum", "bonded_neighbours_Å": {"Si11": "Si12 2.30, Si27 2.38, Si23 2.38", "Si12": "Si11 2.30, Si28 2.33, Si24 2.33"}, "loewdin_charges_e": {"Si11": -0.08, "Si12": 0.24, "mean of all atoms": 0.04}, "gap_eV": {"r²SCAN+rVV10": 1.18, "HSE06-D3(BJ)": 1.57}, "band_edges_from_the_vacuum_eV": {"r²SCAN+rVV10": {"highest_filled": -6.08, "lowest_empty": -4.9}, "HSE06-D3(BJ)": {"highest_filled": -6.34, "lowest_empty": -4.77}}, "dipole_e_Å": -1.12}, {"state": "the arriving gas", "is": "a molecule of Si₂H₆", "lengths_Å": {"Si159–Si160": 2.34}, "stiff_vibrations_per_cm": [2209, 2214, 2215, 2216, 2224, 2225], "bonded_neighbours_Å": {"Si159": "H164 1.48, H165 1.48, H166 1.48, Si160 2.34", "Si160": "H163 1.48, H162 1.48, H161 1.48, Si159 2.34"}, "loewdin_charges_e": {"Si159": 0.4, "Si160": 0.4, "mean of all atoms": 0.05}, "homo_lumo_gap_eV": {"r²SCAN+rVV10": 7.19, "HSE06-D3(BJ)": 7.45}}, {"state": "the path's start", "is": "a minimum", "energy_eV": -0.66, "lengths_Å": {"Si159–Si12": 3.83, "Si160–Si11": 3.25, "Si159–Si160": 2.34}, "stiff_vibrations_per_cm": [1870, 2201, 2244, 2247, 2258, 2269], "bonded_neighbours_Å": {"Si11": "H161 1.75, Si27 2.35, Si23 2.35, Si12 2.38", "Si12": "Si11 2.38, Si28 2.39, Si24 2.39", "Si159": "H166 1.48, H164 1.48, H165 1.49, Si160 2.34", "Si160": "H162 1.48, H163 1.48, H161 1.57, Si159 2.34"}, "loewdin_charges_e": {"Si11": 0.26, "Si12": -0.17, "Si159": 0.41, "Si160": 0.52, "mean of all atoms": 0.04}, "gap_eV": {"r²SCAN+rVV10": 1.41, "HSE06-D3(BJ)": 1.83}, "dipole_e_Å": -0.68, "other_bonds_since_the_reactants": "Si11–H161 formed"}, {"state": "the saddle", "is": "a saddle", "energy_eV": -0.19, "lengths_Å": {"Si159–Si12": 3.37, "Si160–Si11": 3.02, "Si159–Si160": 2.41}, "angles_deg": {"Si160–Si159–Si12": 110, "Si159–Si160–Si11": 66}, "imaginary_wavenumber_per_cm": 74, "stiff_vibrations_per_cm": [2131, 2205, 2235, 2252, 2261, 2280], "bonded_neighbours_Å": {"Si11": "Si27 2.36, Si23 2.36, Si12 2.37", "Si12": "Si11 2.37, Si28 2.38, Si24 2.38", "Si159": "H166 1.47, H164 1.48, H165 1.50, Si160 2.41", "Si160": "H162 1.48, H163 1.48, H161 1.48, Si159 2.41"}, "loewdin_charges_e": {"Si11": 0.22, "Si12": -0.14, "Si159": 0.42, "Si160": 0.41, "mean of all atoms": 0.04}, "gap_eV": {"r²SCAN+rVV10": 1.12, "HSE06-D3(BJ)": 1.53}, "dipole_e_Å": -0.85}, {"state": "the path's end", "is": "a minimum", "energy_eV": -2.68, "lengths_Å": {"Si159–Si12": 2.36, "Si160–Si11": 2.36, "Si159–Si160": 3.94}, "stiff_vibrations_per_cm": [2210, 2216, 2239, 2240, 2254, 2255], "bonded_neighbours_Å": {"Si11": "Si160 2.36, Si27 2.36, Si23 2.37, Si12 2.42", "Si12": "Si159 2.36, Si24 2.36, Si28 2.37, Si11 2.42", "Si159": "H166 1.48, H164 1.48, H165 1.48, Si12 2.36", "Si160": "H161 1.48, H162 1.48, H163 1.48, Si11 2.36"}, "loewdin_charges_e": {"Si11": 0.01, "Si12": 0.01, "Si159": 0.42, "Si160": 0.42, "mean of all atoms": 0.04}, "gap_eV": {"r²SCAN+rVV10": 1.84, "HSE06-D3(BJ)": 2.31}, "dipole_e_Å": -0.95}]}, "structures": {"about": "Positions in Å of the reacting groups and the atoms that hold them, with the vacuum along +z. The slab is periodic in its plane, so two bonded atoms may be printed a cell apart. The minima and saddles are r²SCAN+rVV10's.", "the path's start": "Si11 8.68 7.69 14.75; Si12 10.99 7.69 15.31; Si23 7.80 5.75 13.75; Si24 11.41 5.87 13.81; Si27 7.80 9.63 13.75; Si28 11.41 9.51 13.81; Si159 9.58 7.60 18.87; Si160 7.52 7.67 17.79; H161 7.74 7.71 16.23; H162 6.68 6.46 17.92; H163 6.72 8.90 18.00; H164 10.34 8.84 18.59; H165 9.22 7.55 20.31; H166 10.32 6.38 18.49", "the saddle": "Si11 8.76 7.69 14.76; Si12 11.08 7.70 15.23; Si23 7.81 5.76 13.78; Si24 11.42 5.84 13.79; Si27 7.83 9.62 13.76; Si28 11.42 9.54 13.78; Si159 8.87 7.58 17.77; Si160 6.63 7.67 16.90; H161 6.15 7.85 15.51; H162 6.16 6.37 17.41; H163 6.20 8.83 17.71; H164 9.64 8.84 17.74; H165 8.19 7.47 19.11; H166 9.64 6.34 17.55", "the path's end": "Si11 8.40 7.70 15.06; Si12 10.82 7.67 15.05; Si23 7.79 5.79 13.80; Si24 11.42 5.78 13.77; Si27 7.80 9.59 13.77; Si28 11.43 9.58 13.80; Si159 11.58 7.42 17.27; Si160 7.67 7.96 17.29; H161 6.41 8.72 17.30; H162 7.49 6.65 17.95; H163 8.73 8.74 17.98; H164 11.81 8.74 17.92; H165 10.52 6.68 17.99; H166 12.82 6.62 17.26"}, "run_times": ["relaxations with the learned potential PET-MAD and D3(BJ) (158 atoms): 107 s on 8 vCPUs (AMD EPYC).", "search for the step's paths with the learned potential PET-MAD and D3(BJ) (166 atoms): 3,108 s on 16 vCPUs (Intel Xeon).", "r²SCAN+rVV10 relaxation in our DFT code, with the learned potential PET-MAD choosing the steps, 4 runs (158 to 166 atoms): 59 to 498 s each on 16 vCPUs (AMD EPYC, Intel Xeon).", "r²SCAN+rVV10 single point in our DFT code, with a search for lower electronic states, 7 runs (158 to 166 atoms): 122 to 232 s each on 16 vCPUs (AMD EPYC).", "r²SCAN+rVV10 relaxation of a molecule in our DFT code, with the learned potential PET-MAD choosing the steps (8 atoms): 16 s on 8 vCPUs (AMD EPYC).", "r²SCAN+rVV10 single point of a molecule in our DFT code, with a search for lower electronic states (8 atoms): 25 s on 8 vCPUs (AMD EPYC).", "r²SCAN+rVV10 search for saddles and their ends in our DFT code, with the learned potential PET-MAD choosing the steps (166 atoms): 2,387 s on 16 vCPUs (AMD EPYC).", "rev-vdW-DF2 single point of a molecule in our DFT code, with a search for lower electronic states (8 atoms): 11 s on 8 vCPUs (AMD EPYC).", "RPBE single point of a molecule in our DFT code, with a search for lower electronic states (8 atoms): 6 s on 8 vCPUs (AMD EPYC).", "HSE06-D3(BJ) single point of a molecule in our DFT code, with a search for lower electronic states (8 atoms): 13 s on 8 vCPUs (AMD EPYC).", "rev-vdW-DF2 single point in our DFT code, with a search for lower electronic states (158 atoms): 73 s on 16 vCPUs (AMD EPYC).", "RPBE single point in our DFT code, with a search for lower electronic states (158 atoms): 59 s on 16 vCPUs (AMD EPYC).", "HSE06-D3(BJ) single point in our DFT code, with a search for lower electronic states (158 atoms): 27 s on one H200.", "rev-vdW-DF2 single points on 3 structures in our DFT code, with a search for lower electronic states (166 atoms): 333 s on 16 vCPUs (AMD EPYC).", "RPBE single points on 3 structures in our DFT code, with a search for lower electronic states (166 atoms): 260 s on 16 vCPUs (AMD EPYC).", "HSE06-D3(BJ) single points on 3 structures in our DFT code, with a search for lower electronic states (166 atoms): 62 s on one H200.", "r²SCAN+rVV10 force constants by finite differences in our DFT code, 4 runs (158 to 166 atoms): 429 to 1,386 s each on 16 vCPUs (AMD EPYC).", "r²SCAN+rVV10 force constants by finite differences in our DFT code (8 atoms): 80 s on 8 vCPUs (AMD EPYC).", "single points of a molecule or a capped cluster in HSE06-D3(BJ), ωB97M-V, r²SCAN+rVV10, in a triple-zeta basis, in our DFT code, 5 runs (8 to 29 atoms): 5 to 58 s each on 8 vCPUs (AMD EPYC).", "CCSD(T) of a molecule or a capped cluster in a triple-zeta basis, with MP2 in a quadruple-zeta one, in our DFT code, 4 runs (21 to 29 atoms): 105 to 274 s each on 32 vCPUs (AMD EPYC).", "CCSD(T) of a molecule or a capped cluster in a triple-zeta basis, with MP2 in a quadruple-zeta one, in our DFT code (8 atoms): 6 s on 8 vCPUs (AMD EPYC)."]}